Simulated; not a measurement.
{"formula": "ZnIn8Sn2", "space_group": "C2/m", "property": "Mössbauer parameters", "of": {"nucleus": "119Sn"}, "method": {"name": "r²SCAN", "program": "dft", "known_error": "In our tests its isomer shifts missed 27 measured ones by 0.12 mm/s on average, and its splittings were typically a quarter off, and too large for tin(II)."}, "notes": ["The parameters are for atoms at rest. Velocities are for the γ ray of 23.87 keV. The splitting has the sign of eQVzz, for the excited level's tabulated quadrupole moment Q of −132 mb (Stone, IAEA, INDC(NDS)-0833, 2021).", "The isomer shift is against CaSnO₃ or SnO₂, from the density at the nucleus by a straight line that is fitted to the measured shifts of 27 sites. How well it ranks similar crystals hasn't been tested.", "Spin–orbit coupling is left out, which can move the gradients at and beside In and Sn. In our tests it moved some heavy elements' by next to nothing, and Bi's in Bi₂Se₃ by over half.", "The remaining notes are on the crystal's structure and ground state.", "r²SCAN puts grey tin, the reference for Sn, about 0.1 eV per atom too far below white tin, the metal (against the real difference in Mehl et al., arXiv:2010.07168). So a metal's formation energy can be about 0.1 eV too high for each Sn atom, as our fit to measured intermetallics also finds, with a wide scatter. That changes its energy above the hull only where elemental Sn is a competing phase."], "caution": "The crystal's structure or ground state is in some doubt; see the notes after the results.", "structure": {"cell": {"a": 15.879, "b": 5.376, "c": 6.88, "beta": 105.33}, "sites": [["Zn", "2a", 0, 0, 0], ["In", "4i", 0.0851, 0, 0.4161], ["In", "4i", 0.1609, 0, 0.8877], ["In", "4i", 0.2759, 0, 0.3437], ["In", "4i", 0.4622, 0, 0.2598], ["Sn", "4i", 0.3489, 0, 0.8097]], "relaxed_in": "r²SCAN", "starting_structure": "a calculated one from the Alexandria database"}, "values": {"sites": {"Sn": {"isomer_shift_mm_per_s": 2.74, "quadrupole_splitting_mm_per_s": -0.5, "Vzz_1e21_V_per_m2": 5.57, "asymmetry": 0.71, "Vzz_axis": "along b"}}}, "ground_state": {"method": "r²SCAN", "program": "dft", "energy_above_hull_meV_per_atom": 74, "magnetic_order": "none"}, "notes_on_the_results": {"notes": ["At Sn, a coarser mesh of k-points changes the quadrupole splitting by 0.03 mm/s.", "By Löwdin's projections, Sn's valence shell holds 1.54 s and 2.38 p electrons, of which the p orbital along the axis of Vzz holds 0.76 electrons, and the two across it 0.81 each on average. These counts move charge from anions to cations, so they compare only between sites with like neighbours, and to about 0.03 electron. In our tests an imbalance of under 0.2 electron followed the gradient poorly. In a few test crystals an s electron was worth about +3.6 mm/s of shift, and a p electron −0.4.", "The remaining notes are on the crystal's structure and ground state.", "Started from a learned potential's guess instead, DFT relaxes the crystal into another form, with space group C2/m and 26.29 Å³ per atom, which is 31 meV per atom lower, and which the energy above the hull doesn't count."]}, "run_times": {"this_property": ["r²SCAN single point with electric field gradients, 2 runs (11 atoms): 10 s (315 k-points) and 26 s (768 k-points) on 16 vCPUs (AMD EPYC).", "r²SCAN single point (11 atoms, 360 k-points): 22 s on 16 vCPUs (AMD EPYC).", "Together these used 15 vCPU-minutes."]}}